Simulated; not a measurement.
{"series": "The coherent twin boundary on (1 1 1) in fcc Au, by biaxial strain", "what_changes": "the biaxial strain", "about": "These values are gathered from the members' own records, and the series may have further members that aren't given here. A pair of members is compared in the methods that have both. The methods disagree on it if two put it in opposite orders, each by more than any stated margin, and it's otherwise too close to tell if one is within that margin. Signs are counted likewise. A percentage is null where the mean size is within the margin. Agreement between methods doesn't show that they're right.", "quantities": [{"quantity": "the fault's energy, in mJ/m²", "methods_and_checks": [{"for": ["−2% of biaxial strain", "+2% of biaxial strain"], "about": "r²SCAN relaxed a member in the DFT code, with plane waves and PAW, and any other functional is a single point on that structure, scaled to its own volume but for HSE06 and TASK. The strain lies in the fault's plane, and the crystal is free along the normal. Against measured intrinsic faults in eight fcc metals, three of them from compilations, the median error was 7% (11 mJ/m²) in r²SCAN, 9% in PBEsol and 21% in RPBE. Other stackings weren't checked, nor any hcp metal but Co. The effect of strain or of carriers hasn't been checked against measurements."}, {"for": ["none"], "about": "r²SCAN relaxed a member in the DFT code, with plane waves and PAW, and any other functional is a single point on that structure, scaled to its own volume but for HSE06 and TASK. Against measured intrinsic faults in eight fcc metals, three of them from compilations, the median error was 7% (11 mJ/m²) in r²SCAN, 9% in PBEsol and 21% in RPBE. Other stackings weren't checked, nor any hcp metal but Co."}], "members": [{"member": "−2% of biaxial strain", "r2SCAN": 2.7, "PBEsol": 1.0, "RPBE": 2.6, "LDA": -0.7}, {"member": "none", "r2SCAN": 15.0, "PBEsol": 15.4, "RPBE": 12.3, "LDA": 15.5}, {"member": "+2% of biaxial strain", "r2SCAN": 34.4, "PBEsol": 36.5, "RPBE": 27.4, "LDA": 39.8}], "agreement": {"margin": 2.0, "all methods": {"on_each_member's_sign": {"agree": 2, "disagree": 0, "too_close_to_tell": 1}, "on_each_pair's_order": {"agree": 3, "disagree": 0}}, "PBEsol against r2SCAN": {"on_each_member's_sign": {"agree": 2, "disagree": 0, "too_close_to_tell": 1}, "on_each_pair's_order": {"agree": 3, "disagree": 0}, "mean_difference": 0.267, "mean_absolute_difference_as_percent_of_the_mean_size": 8.1, "mean_absolute_difference_in_changes_between_members_as_percent_of_their_mean_size": 12.0}, "RPBE against r2SCAN": {"on_each_member's_sign": {"agree": 3, "disagree": 0}, "on_each_pair's_order": {"agree": 3, "disagree": 0}, "mean_difference": -3.27, "mean_absolute_difference_as_percent_of_the_mean_size": 18.8, "mean_absolute_difference_in_changes_between_members_as_percent_of_their_mean_size": 21.8}, "LDA against r2SCAN": {"on_each_member's_sign": {"agree": 2, "disagree": 0, "too_close_to_tell": 1}, "on_each_pair's_order": {"agree": 3, "disagree": 0}, "mean_difference": 0.833, "mean_absolute_difference_as_percent_of_the_mean_size": 17.9, "mean_absolute_difference_in_changes_between_members_as_percent_of_their_mean_size": 27.8}}}]}